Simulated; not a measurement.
{"property": "core-level binding energies and their shifts (XPS)", "surface": "bare Cu(111)", "species": "F2 (fluorine), after a reaction on the surface. It is split into 2 × F (bonded to the surface's Cu). Within the adsorbate 1 F–F bond opened.", "structure_from": "r²SCAN+rVV10 in our DFT code relaxed it, after a search with a learned potential. That search was for the whole adsorbate and met this product on the way, so other products may lie lower, and the barrier to it wasn't calculated. In that functional it lies at -6.37 eV from the clean slab and the free adsorbate.", "series": ["Core levels of the products of the adsorption of the halogens on bare Cu(111), changing the halogen", "Core levels of the products of the adsorption of fluorinating gases on bare Cu(111), changing the gas", "Core levels of the products of the adsorption of F2 on the close-packed faces of bare metals, changing the metal", "Core levels of the products of the adsorption of F2 on the metals, nitrides and oxides that meet in selective deposition, changing the surface"], "slab": "The slab was cut from the bulk crystal, with 4 atomic layers. The lowest 2 are held at the bulk's places. Here its cell has 64 Cu and 2 F in all, on 0.88 nm², which makes 1.14 of the added species per nm².", "definition": "A binding energy is the energy that takes one electron out of that atom's core shell, with the other electrons relaxed and the nuclei held, as in the main line of an X-ray photoelectron spectrum (XPS). It counts from the Fermi level. For a shift from a gas, the clean face's work function is added. A shift is this line less the other, so that a positive one is a higher binding energy. Its initial-state part is the change in the depth of the shell's Kohn–Sham level without a hole, and its final-state part is the rest, which is negative where the hole is better screened. Satellites, multiplets and vibrations are left out.", "method": "Plane-wave PAW DFT in VASP 6.6.1, in r²SCAN, RPBE and PBEsol, all on that one structure, with a cutoff of 450 eV, real-space projectors, Gaussian smearing of 0.15 eV, a shifted 4×4 mesh, and the Coulomb kernel cut off across the vacuum. The PAW files are Cu and F. Each energy is the difference of two self-consistent total energies, with and without the hole (ΔSCF). The hole is spherical and has no spin, and the rest of the core is frozen. The runs have no spin. The electron goes to the Fermi level. Our own classical correction, for a charge and its mirror image with the calculated dipole, takes out the repulsion of the hole's periodic images. Charges are Bader's, from critic2, and count the hole's own. They're only a rough guide to a shift, since a hole makes its atom's basin swell, and the border between two atoms of one element moves easily. So a species' gain of Bader electrons overstates what the hole draws from the slab, most of all where its atom is bonded to the surface. A bond here is a distance within about 0.4 Å of the sum of two covalent radii.", "scale": "The calculation gives only differences, so each functional is made to match one measured line of each element, which no shift depends on: F 1s at 694.31 eV in HF gas (as given by Beach, 1985); Cu 2p3/2 at 932.7 eV from the Fermi level in copper (as given by the X-Ray Data Booklet).", "known_errors": "Our lab check was on faces of metals, clean and with atoms or small molecules. r²SCAN missed 19 measured shifts of the substrate's own top atoms by 0.07 eV on average, or 20% of their mean size (RPBE by 0.06 eV and PBEsol by 0.06 eV), and by 0.1 at most, and had the right sign in 15 of the 15 of 0.2 eV or more. It missed 34 binding energies by 0.20 eV on average, or 0.05% (RPBE by 0.26 eV and PBEsol by 0.27 eV), and by 0.7 at most. In a change of those from one species or surface to another it missed by 0.29 eV, or 23% of the changes' mean size. That met our own marks. It had no case like this one, with such a species on this sort of substrate, so these values' errors may be larger. On the molecules by which we chose the PAW files, r²SCAN's shifts differed on average from those of all-electron PySCF, whose whole core relaxes, by 0.03 eV for F (3%; 8 molecules; 0.01 eV in the final-state part alone) and 0.09 eV for Cu (16%; 3 molecules; 0.10 eV in the final-state part alone). In tests on Al, Cu or Ru, a line moved by 0.02 eV on average and 0.07 at most with the holes twice as far apart, at the same coverage (6 holes, in PBEsol); by 0.01 eV on average and 0.02 at most with a finer k-mesh (6 holes, in PBEsol); by 0.04 eV on average and 0.14 at most with a cutoff of 600 eV and exact projectors (6 holes, in r²SCAN). At the top of a tall species the holes' distance moved one by 0.11 eV. No thicker slab of a metal was tested. No shift of a surface species from a free molecule was checked against measurements, and such a one also has the error of the face's vacuum level. The lines are for this coverage, and include the field of the species in the other cells. In three PBEsol tests outside metals, a quarter of the coverage moved a line by 0.14 to 0.37 eV, or 14 to 27% of the species' change to the vacuum level. A line also depends on its structure: bonds 0.02 Å shorter moved one molecule's Hf 4f by 0.22 eV.", "substrate": {"about": "Its own lines are of a hole in a supercell of 64 atoms of the bulk crystal, at the slab's calculated lattice. The scales' crystals have lattices of their own, so even a pure metal's line can differ a little from the one that sets its scale.", "binding_energy_eV": {"Cu 2p3/2": {"r²SCAN": 932.8, "RPBE": 932.81, "PBEsol": 932.81}}, "clean_face's_work_function_eV": {"r²SCAN": 4.85, "RPBE": 4.61, "PBEsol": 4.92}, "work_function_with_the_species_in_r²SCAN_eV": 5.25}, "lines": [{"line": "F 1s", "atom": "F1", "which_is": "F, bonded to 3 Cu of the surface", "atoms_like_it_with_itself": 2, "bond_lengths_ang": {"surface Cu": [2.0, 2.01, 2.16]}, "height_over_the_clean_face's_outermost_heavy_atom_ang": 1.4, "binding_energy_eV": {"r²SCAN": 683.02, "RPBE": 683.04, "PBEsol": 683.12}, "shifts": [{"from": "free F2's F bonded to F", "eV": {"r²SCAN": -8.88, "RPBE": -9.02, "PBEsol": -8.8}, "initial-state_part_in_r²SCAN_eV": -3.9, "final-state_part_in_r²SCAN_eV": -4.98}], "in_r²SCAN": {"bader_charge_without_and_with_the_hole_e": [-0.7, -0.06], "species'_gain_of_bader_electrons_with_the_hole": 0.38, "correction_for_the_hole's_images_already_included_eV": -0.01}}, {"line": "Cu 2p3/2", "atom": "Cu2", "which_is": "surface Cu bonded to 9 Cu, and to 2 F of the species", "atoms_like_it_with_itself": 1, "bond_lengths_ang": {"Cu": "2.49 to 2.67", "species F": [2.11, 2.16]}, "height_over_the_clean_face's_outermost_heavy_atom_ang": 0.1, "binding_energy_eV": {"r²SCAN": 932.17, "RPBE": 932.17, "PBEsol": 932.17}, "shifts": [{"from": "the substrate's own line", "eV": {"r²SCAN": -0.63, "RPBE": -0.64, "PBEsol": -0.64}, "initial-state_part_in_r²SCAN_eV": -0.77, "final-state_part_in_r²SCAN_eV": 0.14}], "in_r²SCAN": {"bader_charge_without_and_with_the_hole_e": [0.32, 0.82], "correction_for_the_hole's_images_already_included_eV": 0.0}}, {"line": "Cu 2p3/2", "atom": "Cu3", "which_is": "surface Cu bonded to 9 Cu, and to F of the species", "atoms_like_it_with_itself": 4, "bond_lengths_ang": {"Cu": "2.45 to 2.67", "species F": [2.01]}, "height_over_the_clean_face's_outermost_heavy_atom_ang": 0.0, "binding_energy_eV": {"r²SCAN": 932.35, "RPBE": 932.35, "PBEsol": 932.35}, "shifts": [{"from": "the substrate's own line", "eV": {"r²SCAN": -0.45, "RPBE": -0.46, "PBEsol": -0.46}, "initial-state_part_in_r²SCAN_eV": -0.51, "final-state_part_in_r²SCAN_eV": 0.06}], "in_r²SCAN": {"bader_charge_without_and_with_the_hole_e": [0.2, 0.69], "correction_for_the_hole's_images_already_included_eV": 0.0}}], "agreement_of_the_functionals": {"shifts_whose_sign_they_agree_on": 3, "shifts_whose_sign_they_disagree_on": 0, "their_mean_span": "0.08 eV, or 2% of the shifts' mean size"}, "clean_face's_top_atoms'_binding_energies_in_r²SCAN_eV": ["Cu bonded to 9 Cu, 0.0 Å deep: 932.48", "Cu bonded to 12 Cu, 2.0 Å deep: 932.77"], "structure": {"about": "In Å, with z along the outward normal. The atoms with lines are numbered, and the rest of the species and the slab's nearest atoms follow.", "cell_ang": [[10.07, 0.0, 0.0], [-5.035, 8.721, 0.0], [0.0, 0.0, 18.0]], "atoms": ["F1 0.00 0.00 0.00", "Cu2 -1.50 0.79 -1.34", "Cu3 1.16 0.86 -1.39", "F -1.43 2.43 -0.01", "Cu -0.18 -1.43 -1.39", "Cu -0.12 3.07 -1.39", "Cu -2.77 3.05 -1.39", "Cu 2.33 1.55 -3.43", "Cu 3.62 0.83 -1.43", "Cu 2.37 3.03 -1.43", "Cu -3.99 0.81 -1.45", "Cu -2.73 -1.37 -1.45", "Cu -2.67 1.55 -3.42", "Cu -1.43 -0.61 -3.42", "Cu -0.18 1.55 -3.41", "Cu 1.08 -0.62 -3.44", "Cu 2.37 -1.37 -1.45", "Cu 3.60 -3.50 -1.45", "Cu 1.07 3.73 -3.43", "Cu 3.61 -0.62 -3.45", "Cu -3.95 -0.62 -3.46"]}, "run_times": ["the ground state of a slab in VASP, in PBEsol and then RPBE and then r²SCAN (66 atoms): 1,221 s on 16 vCPUs (Intel Xeon).", "a core hole of a slab in VASP, in PBEsol and then RPBE and then r²SCAN, 3 runs (66 atoms): 1,331 to 1,771 s each on 16 vCPUs (AMD EPYC, Intel Xeon)."]}